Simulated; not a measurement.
{"formula": "HgZnS2", "space_group": "R3m", "property": "effective masses", "method": {"name": "r²SCAN without spin–orbit coupling or phonons, as the bare bands' conductivity masses, averaged over each edge's carriers at 300 K", "program": "The DFT code and BoltzTraP2 26.3.1"}, "notes": ["A carrier's mass is the harmonic mean over directions.", "The distance to the next band is the least at one k-point, among the states within 0.1 eV of the edge.", "Spin–orbit coupling splits a degenerate valence top, and can make the holes' density-of-states mass lighter."], "caution": "Some of these results are doubtful; see the notes after them.", "structure": {"cell": {"a": 3.974, "c": 19.831}, "sites": [["Hg", "3a", 0, 0, 0], ["Zn", "3a", 0, 0, 0.4956], ["S", "3a", 0, 0, 0.1272], ["S", "3a", 0, 0, 0.6123]], "relaxed_in": "r²SCAN", "starting_structure": "a calculated one from the Materials Project"}, "values": {"electron_mass_mₑ": 0.12, "electron_density_of_states_mass_mₑ": 0.11, "effective_density_of_conduction_states_at_300_K_per_cm3": 9.1e+17, "conduction_bottom_at": "Γ", "distance_to_the_next_conduction_band_eV": 2.03, "hole_mass_mₑ": 0.71, "hole_masses_by_direction_mₑ": {"in the ab plane": 0.54, "along c": 2.0}, "hole_density_of_states_mass_mₑ": 1.6, "effective_density_of_valence_states_at_300_K_per_cm3": 5.3e+19, "valence_top_at": "Γ", "distance_to_the_next_valence_band_eV": 0.0}, "ground_state": {"method": "r²SCAN", "program": "dft", "energy_above_hull_meV_per_atom": 53, "magnetic_order": "none"}, "notes_on_the_results": {"notes": ["Two bands meet at the valence top, to within 5 meV.", "The gap of these bands, 0.79 eV, is well under HSE06's with spin–orbit coupling, 1.38, so a light band's mass is probably too light.", "The remaining notes are on the crystal's structure and ground state.", "Another structure of this formula, one built by analogy in space group P-4m2, lies 20 meV per atom below the crystal.", "Without spin–orbit coupling, a narrow gap in r²SCAN of a compound of Sb, Te, Hg or Tl can be too wide as well as too narrow."], "on_the_method": {"known_error": "These bands' gap is far from HSE06's, which our tests don't cover, and a light band's mass can then be off by a factor of two or more."}}, "run_times": {"this_property": ["r²SCAN single point with band energies, 6 runs (4 atoms, 256 k-points): from 9 s (bands at 35 k-points) to 15 s (bands at 320 k-points) on 4 vCPUs (AMD EPYC), summing to 70 s.", "BoltzTraP2, band interpolation and Boltzmann transport (4 atoms, 4 bands, 445 irreducible k-points): 42 s on 4 vCPUs (Intel Xeon).", "Together these used 7.5 vCPU-minutes."]}}